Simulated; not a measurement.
{"formula": "Ca4Pt3Cu", "space_group": "Pmm2", "property": "Bader charges", "method": {"name": "r²SCAN, with Bader's analysis of the density", "program": "our DFT code", "known_error": "In our tests on over 100 crystals, our DFT code's and VASP's mean charges of an element differed by 0.01 e in the median, and by about 0.3 e at most, in perchlorates, where our DFT code's match a calculation with all the electrons."}, "notes": ["Sites are numbered by element in the order of the structure's list, and are given only where an element's atoms differ by 0.05 e or more.", "A Bader charge is not an oxidation state: in a salt it's usually smaller, and in an alloy it also counts how the atoms share the space.", "Our own script averages the atoms' charges, and gives any maximum of the density on a bond between two like atoms of a non-metal or metalloid to those atoms.", "Electrons between the atoms, as in an electride, count as an atom's unless the density has a maximum there.", "The values leave out spin–orbit coupling."], "values": {"mean_charges_e": {"Ca": 1.37, "Pt": -1.56, "Cu": -0.8}, "charges_of_unlike_sites_e": {"Pt1": -1.52, "Pt2": -1.49, "Pt3": -1.67}, "mean_basin_volumes_Å3": {"Ca": 14.3, "Pt": 33.4, "Cu": 26.2}}, "structure": {"cell": {"a": 3.988, "b": 4.303, "c": 10.702}, "sites": [["Ca", "1a", 0, 0, 0], ["Ca", "1b", 0, 0.5, 0.2907], ["Ca", "1c", 0.5, 0, 0.502], ["Ca", "1d", 0.5, 0.5, 0.7776], ["Pt", "1a", 0, 0, 0.7247], ["Pt", "1b", 0, 0.5, 0.5636], ["Pt", "1c", 0.5, 0, 0.2059], ["Cu", "1d", 0.5, 0.5, 0.0821]], "relaxed_in": "r²SCAN", "starting_structure": "a calculated one from the Alexandria database"}, "ground_state": {"method": "r²SCAN", "program": "our DFT code", "energy_above_hull_meV_per_atom": 39, "magnetic_order": "none"}, "run_times": {"this_property": ["Our DFT code, r²SCAN single point with Bader charges (8 atoms, 486 k-points): 48 s on 4 vCPUs (AMD EPYC)."]}}